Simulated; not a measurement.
{"series": "Ions by the loss of Me from AlH₃₋ₙMeₙ, in the gas", "what_changes": "the number of H ligands that Me replaces, n", "about": "These values are gathered from the members' own records, and the series may have further members that aren't given here. A pair of members is compared in the methods that have both. The methods disagree on it if two put it in opposite orders, each by more than any stated margin, and it's otherwise too close to tell if one is within that margin. Signs are counted likewise. A percentage is null where the mean size is within the margin. Agreement between methods doesn't show that they're right.", "quantities": [{"quantity": "the threshold at 0 K of dissociative attachment, with the electron on what is lost, in eV", "methods_and_checks": ["A threshold is the least energy that an electron has to bring for the parts at rest, with no barrier or resonance calculated, and a negative one means that the step gives out energy. Single points in PySCF, in a triple-zeta basis with diffuse functions (quadruple zeta for CCSD(T)), on ωB97X-D3(BJ) structures, with a shared spin–orbit shift and, unless the value is vertical, zero-point energy. A member may never have been made. Each ion has the lowest form that any start reached. Other isomers weren't searched for, and may lie lower. Thresholds of attachment aren't checked against measurements."], "members": [{"member": "e⁻ + AlH2Me → AlH2 + CH3⁻", "ωB97M-V": 3.54, "PBE0-D3(BJ)": 3.43, "r²SCAN-D4": 3.35, "B2GP-PLYP-D3(BJ)": 3.48, "CCSD(T)": 3.44}, {"member": "e⁻ + AlHMe2 → AlHMe + CH3⁻", "ωB97M-V": 3.57, "PBE0-D3(BJ)": 3.45, "r²SCAN-D4": 3.38, "B2GP-PLYP-D3(BJ)": 3.5, "CCSD(T)": 3.47}, {"member": "e⁻ + AlMe3 → AlMe2 + CH3⁻", "ωB97M-V": 3.58, "PBE0-D3(BJ)": 3.45, "r²SCAN-D4": 3.38, "B2GP-PLYP-D3(BJ)": 3.49, "CCSD(T)": 3.49}], "agreement": {"margin": 0.05, "all methods": {"on_each_member's_sign": {"agree": 3, "disagree": 0}, "on_each_pair's_order": {"agree": 0, "disagree": 0, "too_close_to_tell": 3}}, "PBE0-D3(BJ) against ωB97M-V": {"on_each_member's_sign": {"agree": 3, "disagree": 0}, "on_each_pair's_order": {"agree": 0, "disagree": 0, "too_close_to_tell": 3}, "mean_difference": -0.12, "mean_absolute_difference_as_percent_of_the_mean_size": 3.4, "mean_absolute_difference_in_changes_between_members_as_percent_of_their_mean_size": null}, "r²SCAN-D4 against ωB97M-V": {"on_each_member's_sign": {"agree": 3, "disagree": 0}, "on_each_pair's_order": {"agree": 0, "disagree": 0, "too_close_to_tell": 3}, "mean_difference": -0.193, "mean_absolute_difference_as_percent_of_the_mean_size": 5.4, "mean_absolute_difference_in_changes_between_members_as_percent_of_their_mean_size": null}, "B2GP-PLYP-D3(BJ) against ωB97M-V": {"on_each_member's_sign": {"agree": 3, "disagree": 0}, "on_each_pair's_order": {"agree": 0, "disagree": 0, "too_close_to_tell": 3}, "mean_difference": -0.0733, "mean_absolute_difference_as_percent_of_the_mean_size": 2.1, "mean_absolute_difference_in_changes_between_members_as_percent_of_their_mean_size": null}, "CCSD(T) against ωB97M-V": {"on_each_member's_sign": {"agree": 3, "disagree": 0}, "on_each_pair's_order": {"agree": 0, "disagree": 0, "too_close_to_tell": 3}, "mean_difference": -0.0967, "mean_absolute_difference_as_percent_of_the_mean_size": 2.7, "mean_absolute_difference_in_changes_between_members_as_percent_of_their_mean_size": null}}}, {"quantity": "the threshold at 0 K of dissociative ionisation, in eV", "methods_and_checks": ["A threshold is the least energy that an electron has to bring for the parts at rest, with no barrier or resonance calculated, and a negative one means that the step gives out energy. Single points in PySCF, in a triple-zeta basis with diffuse functions (quadruple zeta for CCSD(T)), on ωB97X-D3(BJ) structures, with a shared spin–orbit shift and, unless the value is vertical, zero-point energy. A member may never have been made. Each ion has the lowest form that any start reached. Other isomers weren't searched for, and may lie lower. The check that follows covers only the members that are marked as within it. On 16 measured thresholds of dissociative ionisation (of halomethanes, three hydrides and three carbonyls), ωB97M-V is off by a mean of 0.25 eV (2.1%), which passes the limit of 3% that was set beforehand, as do its trends."], "members": [{"member": "e⁻ + AlH2Me → AlH2⁺ + CH3 + 2 e⁻", "ωB97M-V": 10.56, "PBE0-D3(BJ)": 10.57, "r²SCAN-D4": 10.51, "B2GP-PLYP-D3(BJ)": 10.49, "CCSD(T)": 10.59}, {"member": "e⁻ + AlHMe2 → AlHMe⁺ + CH3 + 2 e⁻", "ωB97M-V": 10.07, "PBE0-D3(BJ)": 10.05, "r²SCAN-D4": 9.99, "B2GP-PLYP-D3(BJ)": 10.0, "CCSD(T)": 10.12}, {"member": "e⁻ + AlMe3 → AlMe2⁺ + CH3 + 2 e⁻", "ωB97M-V": 9.62, "PBE0-D3(BJ)": 9.58, "r²SCAN-D4": 9.51, "B2GP-PLYP-D3(BJ)": 9.55, "CCSD(T)": 9.71}], "agreement": {"margin": 0.05, "all methods": {"on_each_member's_sign": {"agree": 3, "disagree": 0}, "on_each_pair's_order": {"agree": 3, "disagree": 0}}, "PBE0-D3(BJ) against ωB97M-V": {"on_each_member's_sign": {"agree": 3, "disagree": 0}, "on_each_pair's_order": {"agree": 3, "disagree": 0}, "mean_difference": -0.0167, "mean_absolute_difference_as_percent_of_the_mean_size": 0.2, "mean_absolute_difference_in_changes_between_members_as_percent_of_their_mean_size": 5.3}, "r²SCAN-D4 against ωB97M-V": {"on_each_member's_sign": {"agree": 3, "disagree": 0}, "on_each_pair's_order": {"agree": 3, "disagree": 0}, "mean_difference": -0.08, "mean_absolute_difference_as_percent_of_the_mean_size": 0.8, "mean_absolute_difference_in_changes_between_members_as_percent_of_their_mean_size": 6.4}, "B2GP-PLYP-D3(BJ) against ωB97M-V": {"on_each_member's_sign": {"agree": 3, "disagree": 0}, "on_each_pair's_order": {"agree": 3, "disagree": 0}, "mean_difference": -0.07, "mean_absolute_difference_as_percent_of_the_mean_size": 0.7, "mean_absolute_difference_in_changes_between_members_as_percent_of_their_mean_size": 0.0}, "CCSD(T) against ωB97M-V": {"on_each_member's_sign": {"agree": 3, "disagree": 0}, "on_each_pair's_order": {"agree": 3, "disagree": 0}, "mean_difference": 0.0567, "mean_absolute_difference_as_percent_of_the_mean_size": 0.6, "mean_absolute_difference_in_changes_between_members_as_percent_of_their_mean_size": 6.4}}}, {"quantity": "the threshold at 0 K of dissociative attachment, with the electron on what remains, in eV", "methods_and_checks": ["A threshold is the least energy that an electron has to bring for the parts at rest, with no barrier or resonance calculated, and a negative one means that the step gives out energy. Single points in PySCF, in a triple-zeta basis with diffuse functions (quadruple zeta for CCSD(T)), on ωB97X-D3(BJ) structures, with a shared spin–orbit shift and, unless the value is vertical, zero-point energy. A member may never have been made. Each ion has the lowest form that any start reached. Other isomers weren't searched for, and may lie lower. Thresholds of attachment aren't checked against measurements."], "members": [{"member": "e⁻ + AlH2Me → AlH2⁻ + CH3", "ωB97M-V": 2.48, "PBE0-D3(BJ)": 2.36, "r²SCAN-D4": 2.29, "B2GP-PLYP-D3(BJ)": 2.5, "CCSD(T)": 2.38}, {"member": "e⁻ + AlHMe2 → AlHMe⁻ + CH3", "ωB97M-V": 2.65, "PBE0-D3(BJ)": 2.55, "r²SCAN-D4": 2.47, "B2GP-PLYP-D3(BJ)": 2.64, "CCSD(T)": 2.53}, {"member": "e⁻ + AlMe3 → AlMe2⁻ + CH3", "ωB97M-V": 2.7, "PBE0-D3(BJ)": 2.61, "r²SCAN-D4": 2.53, "B2GP-PLYP-D3(BJ)": 2.64, "CCSD(T)": 2.55}], "agreement": {"margin": 0.05, "all methods": {"on_each_member's_sign": {"agree": 3, "disagree": 0}, "on_each_pair's_order": {"agree": 2, "disagree": 0, "too_close_to_tell": 1}}, "PBE0-D3(BJ) against ωB97M-V": {"on_each_member's_sign": {"agree": 3, "disagree": 0}, "on_each_pair's_order": {"agree": 2, "disagree": 0, "too_close_to_tell": 1}, "mean_difference": -0.103, "mean_absolute_difference_as_percent_of_the_mean_size": 4.0, "mean_absolute_difference_in_changes_between_members_as_percent_of_their_mean_size": 13.6}, "r²SCAN-D4 against ωB97M-V": {"on_each_member's_sign": {"agree": 3, "disagree": 0}, "on_each_pair's_order": {"agree": 2, "disagree": 0, "too_close_to_tell": 1}, "mean_difference": -0.18, "mean_absolute_difference_as_percent_of_the_mean_size": 6.9, "mean_absolute_difference_in_changes_between_members_as_percent_of_their_mean_size": 9.1}, "B2GP-PLYP-D3(BJ) against ωB97M-V": {"on_each_member's_sign": {"agree": 3, "disagree": 0}, "on_each_pair's_order": {"agree": 2, "disagree": 0, "too_close_to_tell": 1}, "mean_difference": -0.0167, "mean_absolute_difference_as_percent_of_the_mean_size": 1.1, "mean_absolute_difference_in_changes_between_members_as_percent_of_their_mean_size": 36.4}, "CCSD(T) against ωB97M-V": {"on_each_member's_sign": {"agree": 3, "disagree": 0}, "on_each_pair's_order": {"agree": 2, "disagree": 0, "too_close_to_tell": 1}, "mean_difference": -0.123, "mean_absolute_difference_as_percent_of_the_mean_size": 4.7, "mean_absolute_difference_in_changes_between_members_as_percent_of_their_mean_size": 22.7}}}]}